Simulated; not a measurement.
{"formula": "La2Co3As4", "space_group": "P-4m2", "property": "relaxed structure and formation energy", "method": {"name": "r²SCAN", "program": "dft", "known_error": "On magnetic metals in our tests, it missed measured formation enthalpies by 0.08 eV per atom and volumes by 2% on average. Its competing phases and elements may have used any of our builds. Put on one zero, their energies agreed within 0.13 meV per atom in nine of ten, but about one magnetic run in fifty ended in another state."}, "notes": ["A learned potential took the relaxation's first steps, and DFT finished it. No distortion of lower symmetry was looked for, except any that an order of spins or orbitals brings, so the crystal may be unstable against one.", "The hull is built from a list of measured and predicted phases of these elements, in the same method. Most of those were relaxed by a learned potential and then loosely by DFT, which in a few left the potential's cell as it was.", "In our tests the cohesive energies of 22 transition metals missed by 0.4 eV per atom on average, and a compound carries its elements' errors in proportion.", "The states at the Fermi level are averaged over about 0.1 eV.", "A label such as Co1 counts that element's sites, in the structure's order.", "Our list of phases has no other structure of this formula, so none was compared.", "r²SCAN puts the magnetic metals Cr, Fe and Co too low in energy beside many of their compounds, so one that has been made can seem unstable, most of all where that element is among its competing phases. In our tests, the formation energies of CoSb, Co₂P, Zr₂Co, HfCo₂, FeGe, FeSi and Cr₃Si lay about 0.1 to 0.2 eV per atom above measured ones, but those of Pt's alloys with Cr or Fe (CrPt₃, FePt, FePt₃ and Fe₃Pt) lay about as far below.", "r²SCAN can give a metal moments that are too large, or that the real one lacks, and can choose the wrong order."], "caution": "Some of these results are doubtful; see the notes after them.", "values": {"formation_energy_eV_per_atom": -0.817, "energy_above_hull_meV_per_atom": 93, "cohesive_energy_eV_per_atom": 4.54, "band_gap_eV": 0.0, "states_at_fermi_level_per_eV_per_atom": 0.41, "unenhanced_sommerfeld_coefficient_mJ_per_K2_per_mol_of_atoms": 0.98, "density_g_per_cm3": 7.49, "volume_Å3_per_atom": 18.59, "magnetic_order": "ferrimagnetic", "kind_of_order_is_decided_in_this_method": false, "net_moment_μB_per_formula_unit": 0.89, "dimensions_of_bonding": 3, "is_polar": false, "nearest_neighbours_Å": {"Co–As": 2.31, "La–Co": 3.13}, "neighbours": {"La": "6 Co (2 at 3.13 and 4 at 3.30 Å) and 9 As (4 at 3.19, 4 at 3.26 and 1 at 3.39 Å) [1 more As at 3.69 Å]", "Co1": "4 As at 2.34 Å, 4 Co at 2.91 Å and 4 La at 3.30 Å [CoAs₄ tetrahedron, angles 103 to 123°]", "Co2": "4 As at 2.34 Å, 4 Co at 2.91 Å and 4 La at 3.30 Å [CoAs₄ tetrahedron, angles 103 to 123°]", "Co3": "4 As at 2.31 Å and 4 La at 3.13 Å [CoAs₄ tetrahedron, angles 102 to 126°]", "As1": "2 Co at 2.31 Å (126° apart), 1 As at 2.78 Å and 5 La (4 at 3.19 and 1 at 3.39 Å)", "As2": "4 Co at 2.34 Å, 1 As at 2.78 Å and 4 La at 3.26 Å"}, "lowest_mixture_of_other_formulas": [{"formula": "LaAs", "space_group": "Fm-3m", "share_of_atoms": 0.444, "formation_energy_eV_per_atom": -1.838, "structure_is_from": "the Materials Project"}, {"formula": "CoAs2", "space_group": "P2_1/c", "share_of_atoms": 0.333, "formation_energy_eV_per_atom": -0.277, "structure_is_from": "the Materials Project"}, {"formula": "Co", "share_of_atoms": 0.222}], "energy_above_that_mixture_meV_per_atom": 93}, "structure": {"cell": {"a": 4.118, "c": 9.863}, "sites": [["La", "2g", 0, 0.5, 0.2615], ["Co", "1a", 0, 0, 0], ["Co", "1b", 0.5, 0.5, 0], ["Co", "1c", 0.5, 0.5, 0.5], ["As", "2g", 0, 0.5, 0.6056], ["As", "2g", 0, 0.5, 0.8872]], "relaxed_in": "r²SCAN", "before_relaxation": {"source": "a calculated one, made by putting other elements into a structure from the Materials Project or the Crystallography Open Database and relaxing it with the learned potential PET-OMat", "space_group": "P-4m2", "cell": {"a": 4.093, "c": 10.011}, "sites": [["La", "2g", 0, 0.5, 0.2597], ["Co", "1a", 0, 0, 0], ["Co", "1b", 0.5, 0.5, 0], ["Co", "1c", 0.5, 0.5, 0.5], ["As", "2g", 0, 0.5, 0.6054], ["As", "2g", 0, 0.5, 0.8827]]}}, "notes_on_the_results": {"notes": ["Through its 9 As, La shares faces with 4 La and 2 Co, edges with 8 La and 4 Co, and corners with 12 Co. Through their 4 As, Co1 and Co2 each share edges with 4 La and 4 Co, and corners with 8 La and 4 Co (Co–As–Co 123°). Through its 4 As, Co3 shares faces with 4 La, and corners with 8 La and 4 Co (Co–As–Co 126°).", "The formation energy is relative to double hcp La, ferromagnetic fcc Co (lower in r²SCAN than its usual form) and black As (not its usual form).", "The magnetic order is undecided, since the lowest states are too close to rank with confidence."]}, "run_times": {"relaxation_and_ground_state": ["r²SCAN single point, 8 runs (9 atoms): from 15 s (64 k-points, spin-polarised) to 63 s (576 k-points, spin-polarised) on 4 vCPUs (AMD EPYC), summing to 5.1 min.", "r²SCAN single point, 10 runs (18 atoms, spin-polarised): from 13 s to 51 s (both of those: 128 k-points, light settings) on 16 vCPUs (AMD EPYC), summing to 4.4 min.", "r²SCAN relaxation, 2 runs (spin-polarised): 19 s (9 atoms, 256 k-points, 5 steps) and 82 s (18 atoms, 288 k-points, 4 steps) on 16 vCPUs (AMD EPYC).", "r²SCAN single point with band energies (9 atoms, 576 k-points, bands at 144 k-points, spin-polarised): 27 s on 16 vCPUs (AMD EPYC).", "Together these used 2.1 vCPU-hours."]}}